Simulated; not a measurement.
{"formula": "Ca7CuPt2O12", "space_group": "C2", "property": "surface energy and band edges", "of": {"face": "(0 0 1)", "terminations": ["O, with CaCu at 0.29 Å beneath it as cut", "Ca, with 2 O at 0.39 Å beneath it as cut"]}, "method": {"name": "r²SCAN on a slab", "program": "dft"}, "notes": ["Those differ slightly, which adds to the error of any difference between the runs, and can by itself fail a check.", "The cut breaks 23.5 Ca–O (2.27 to 2.83 Å), 2.3 Cu–O (1.99 Å) and 2.3 Pt–O (2.02 Å) bonds per nm², besides 2.3 Cu–O (2.88 Å) contacts, for the two new faces together.", "The slab's two sides differ, so its energy and stress are their means, and any pair of numbers is in the order of the terminations.", "The slab is bare and stoichiometric. A learned potential (PET-OMat) chose its cut.", "The values leave out spin–orbit coupling.", "The remaining notes are on the crystal's structure and ground state.", "r²SCAN binds monovalent Cu in oxides too weakly against divalent Cu and the metal, by about 0.1 eV for each Cu atom in our test against measurement. So it makes Cu₂O unstable against CuO and Cu, though the real one is stable.", "r²SCAN can choose the wrong magnetic order, or give one to a crystal that really has none."], "caution": "Some of these results are doubtful; see the notes after them.", "values": {"mean_surface_energy_J_per_m2": null, "ionisation_energy_eV": null, "electron_affinity_eV": null}, "structure": {"cell": {"a": 9.145, "b": 9.311, "c": 6.487, "beta": 91.1}, "sites": [["Ca", "2a", 0, 0, 0], ["Ca", "2a", 0, 0.3582, 0], ["Ca", "2b", 0, 0.2104, 0.5], ["Ca", "4c", 0.1808, 0.6836, 0.1341], ["Ca", "4c", 0.1867, 0.5415, 0.6322], ["Cu", "2b", 0, 0.8036, 0.5], ["Pt", "4c", 0.246, 0.8693, 0.75], ["O", "4c", 0.0641, 0.4741, 0.3034], ["O", "4c", 0.0557, 0.7645, 0.793], ["O", "4c", 0.1359, 0.0518, 0.6868], ["O", "4c", 0.1372, 0.1878, 0.1822], ["O", "4c", 0.2131, 0.8038, 0.456], ["O", "4c", 0.2375, 0.4274, 0.9505]], "relaxed_in": "r²SCAN", "starting_structure": "a measured one from the Crystallography Open Database", "slab": {"atoms": 66, "thickness_A": 19.5, "surface_cell": {"a": 6.53, "b": 6.53, "gamma": 91.0}}}, "ground_state": {"method": "r²SCAN", "program": "dft", "energy_above_hull_meV_per_atom": 15, "magnetic_order": "ferromagnetic", "kind_of_order_is_decided_in_this_method": false}, "notes_on_the_results": {"notes": ["As cut, the slab has an electric field inside, from a polar cut or from charge that passes between its sides, and it wasn't relaxed. Another termination of this face needn't have one. Such a field tilts a slab's levels, and makes its energy depend on its thickness. So its figures are unreliable, and none is given as a value.", "The remaining notes are on the crystal's structure and ground state.", "The magnetic order is undecided, since the lowest states are too close to rank with confidence.", "The gap depends on the order: in r²SCAN and on the same k-points, another state, with opposed spins and no net moment, has a gap that is 0.10 eV wider.", "Without a U, the gap in r²SCAN of a compound with moments on an open d shell can be several times too narrow."], "on_the_method": {"known_error": "None applies, since it gives no value."}}, "run_times": {"this_property": ["The learned potential PET-OMat, first guess at the structure, which DFT may not use (22 atoms): 16 s on 4 vCPUs (AMD EPYC).", "The learned potential PET-OMat, screening and relaxations of candidate slabs, 6 runs (at most 96 atoms): from 72 s (1 face) to 10 min (14 faces) on 16 vCPUs, summing to 19 min.", "r²SCAN single point, with its SCF unconverged (110 atoms, 12 k-points, spin-polarised, cell with vacuum): 55 min on 16 vCPUs (AMD EPYC).", "r²SCAN single point, 2 runs (110 atoms, spin-polarised, cell with vacuum): 77 min (12 k-points) and 81 min (54 k-points) on 32 vCPUs.", "r²SCAN single point (66 atoms, 81 k-points, spin-polarised, cell with vacuum): 86 min on 16 vCPUs (AMD EPYC).", "r²SCAN single point, 29 runs (spin-polarised): from 19 s (22 atoms, 72 k-points) to 18 min (110 atoms, 54 k-points, cell with vacuum) on 16 vCPUs (AMD EPYC), summing to 1.9 h.", "r²SCAN single point, 6 runs (spin-polarised, cell with vacuum): from 7.9 min (66 atoms, 81 k-points) to 22 min (132 atoms, 36 k-points) on 32 vCPUs (AMD EPYC), summing to 97 min.", "r²SCAN relaxation in a fixed cell, 6 runs (spin-polarised, cell with vacuum): from 89 s (44 atoms, 9 k-points, 6 steps) to 17 min (88 atoms, 18 k-points, 5 steps) on 16 vCPUs (AMD EPYC), summing to 41 min.", "r²SCAN relaxation in a fixed cell (132 atoms, 18 k-points, spin-polarised, cell with vacuum, 6 steps): 23 min on 32 vCPUs (AMD EPYC).", "r²SCAN single point with band energies, 2 runs (spin-polarised, cell with vacuum): 6.2 min (66 atoms, 25 k-points, bands at 20 k-points) and 13 min (110 atoms, 20 k-points, bands at 17 k-points) on 16 vCPUs (AMD EPYC).", "r²SCAN single point with band energies (22 atoms, 32 k-points, bands at 1 k-point, spin-polarised): 41 s on 4 vCPUs (AMD EPYC).", "r²SCAN single point with band energies (132 atoms, 36 k-points, bands at 17 k-points, spin-polarised, cell with vacuum): 28 min on 32 vCPUs (AMD EPYC).", "HSE06 single point (22 atoms, 32 k-points, spin-polarised): 68 s on 16 vCPUs (AMD EPYC).", "HSE06 single point (44 atoms, 9 k-points, spin-polarised, cell with vacuum): 75 min on 16 vCPUs (AMD EPYC).", "HSE06 single point (88 atoms, 8 k-points, spin-polarised, cell with vacuum): 4.4 h on 32 vCPUs (Intel Xeon).", "HSE06 single point, unfinished (66 atoms, 6 k-points, spin-polarised, cell with vacuum): 5.0 h on 16 vCPUs (AMD EPYC).", "Together these used 495 vCPU-hours.", "These runs were for 9 cuts of its faces together."]}}